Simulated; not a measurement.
{"formula": "Zn2Te3O8", "space_group": "C2/c", "property": "point defect", "of": {"defect": "O vacancy", "site": ["O", "8f", 0.0815, 0.0908, 0.3545]}, "method": {"name": "HSE06 supercell at one k-point, with the atoms held where r²SCAN left them after a search in PBEsol, and corrected for its size", "program": "VASP 6.6.1, with our DFT code for the band gap and the permittivities, and pydefect 0.10.1 for the correction", "known_error": "Seven anion vacancies' levels were 0.5 eV from measured ones on average."}, "notes": ["The remaining notes are on the crystal's structure and ground state.", "The gap in r²SCAN is typically 20 to 30% too narrow, by our tests."], "caution": "Some of these results are doubtful; see the notes after them.", "structure": {"cell": {"a": 12.696, "b": 5.192, "c": 11.833, "beta": 99.71}, "sites": [["Zn", "8f", 0.2275, 0.2197, 0.3427], ["Te", "4e", 0, 0.8664, 0.25], ["Te", "8f", 0.1368, 0.2035, 0.0534], ["O", "8f", 0.0815, 0.0908, 0.3545], ["O", "8f", 0.1133, 0.1037, 0.6411], ["O", "8f", 0.1971, 0.388, 0.1863], ["O", "8f", 0.2355, 0.5179, 0.4624]], "relaxed_in": "r²SCAN", "starting_structure": "a measured one from the Crystallography Open Database"}, "values": {"host_band_gap_eV": 4.75, "stable_charges": [2, 0], "further_charges_may_be_stable": true, "transition_levels": [{"charges": "+2/0", "above_valence_band_eV": 2.32, "below_conduction_band_eV": 2.43}]}, "ground_state": {"method": "r²SCAN", "program": "our DFT code", "energy_above_hull_meV_per_atom": 0, "magnetic_order": "none"}, "notes_on_the_results": {"notes": ["Charges from +2 to −4 were calculated, in a supercell of 78 atoms whose images lie 10.0 Å apart. There, at one mean-value k-point, away from Γ, VASP relaxed 23 defect structures with PBEsol, and then, with r²SCAN, the best at each charge that the defect held. A relaxation stops, often at its first step in the second functional, once it is predicted to gain under 4 meV more in the first or 8 meV in the second, and that gain is counted. One that runs out of steps may have up to 50 meV left. The size correction (after Kumagai and Oba) uses a static permittivity of 10 to 29 by axis. Of three sites it is on the one that is lowest at a charge of +2, by 0.09 and 0.17 eV in PBEsol. Its other charges were started only there, and on another site its levels may differ. Of the four sites that O has, only three were calculated.", "VASP then ran HSE06 on seven of the defect's structures and on the perfect cell, with the atoms held. Those are the states that were stable in r²SCAN or might become so, and the hybrid hasn't tested any other charge. The valence-band top is the perfect cell's highest level, moved by r²SCAN's step from its k-point to the true top, and the gap of 4.8 eV is HSE06's by our DFT code. These values leave out spin–orbit coupling, which narrows the ground state's gap by 0.03 eV.", "The study in r²SCAN has these doubts. A charge more negative than −2 would be unusual for this defect, and isn't counted. Whether a charge more negative than 0 is stable isn't known, since that turns on an energy that this method can't give. The hybrid ran only on its structures, so a level beside a charge of −4 isn't settled here either.", "As the Fermi level rises through the gap, the defect's charge seems to go from +2 to 0, then −4. (+2/0) lies 2.32 eV above the valence-band top and 2.43 eV below the conduction-band bottom. It takes more than one electron at once (negative U), and there the charge +1 lies 0.30 eV higher. (0/−4) isn't settled, and came out 3.60 eV above the valence-band top and 1.15 eV below the conduction-band bottom. It takes more than one electron at once (negative U), and there the charge −1 lies 0.57 eV higher, −2 lies 0.23 eV higher and −3 lies 0.43 eV higher.", "Counting from the valence-band top, the study from r²SCAN's energies, in the same gap, has (+2/0) at 2.18 eV; (0/−4) at 3.45 eV. Not all of that study's levels are settled.", "At a charge of +2, one O atom nearby moves 1.1 Å, to lie between two empty sites, and then has 2 Te at 1.88 to 2.12 Å, while one other O atom moves 0.8 Å towards the site. At a charge of 0, its nearest Te (at first 1.88 Å away) moves about 0.1 Å inwards, and its nearest Zn (at first 2.00 Å away) moves about 0.15 Å outwards. At a charge of −4, one Te atom nearby moves 1.6 Å, into the empty site, and then has 1 Zn at 2.50 Å, 2 Te at 2.92 to 3.06 Å and 1 O at 2.97 Å.", "At a charge of −4, HSE06 leaves a force of 0.8 eV/Å, net of any in the perfect cell, on an atom, so that state might gain up to some tenths of an eV by relaxing.", "At a charge of −4 the defect has more electrons than its kind usually holds. The extra electrons may be trapped on the host's atoms beside it, and no run shows whether they would be lower if trapped far away.", "At a charge of −4 it has in effect become Te on O's site beside a vacancy of Te. No barrier to that change was calculated, so a plain vacancy may persist, with other levels. Only the nearest neighbours are listed, so longer bonds may be left out.", "HSE06 often makes so wide a gap too narrow, by a few tenths of an eV or, in the widest, by over 2 eV, so levels may lie further from one edge or both than is given, and one just inside the true gap may be missed."]}, "run_times": {"this_property": ["Our DFT code, r²SCAN single point (26 atoms, 24 k-points): 10 s on 4 vCPUs (AMD EPYC 9R45).", "Our DFT code, HSE06 single point with band energies (26 atoms, 16 k-points, bands at 4 k-points): 2.2 min on 16 vCPUs (AMD EPYC).", "Our DFT code, r²SCAN single point with band energies (26 atoms, 60 k-points, bands at 4 k-points): 21 s on 4 vCPUs (Intel Xeon 6975P-C).", "Our DFT code, r²SCAN DFPT Γ-point phonons, permittivity and Born charges with their ground state (26 atoms, 24 k-points, further k-points of its own for the field's response): 78 s on 16 vCPUs (Intel Xeon).", "pydefect, finite-size charge corrections, 31 runs: 2 to 4 s each on 4 vCPUs, summing to 74 s.", "Its runs, timed or not, include those on the perfect crystal, and the semilocal search for the defect's structures."]}}